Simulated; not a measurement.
{"material": "amorphous SiO₂/largely crystalline HfO₂ with an oxide layer of 75% Ta and 25% Y", "family": "dipole layers between amorphous silica and largely crystalline hafnia", "design": {"dopant": "Ta", "codopant": "Y", "share": 25}, "added_cations_1e14_per_cm2": {"Ta": 5.44, "Y": 1.81}, "method": "Learned potentials made this structure. NEP89 quenched the two films, and PET-MAD relaxed them, and then, with every mass set to 25 u, melted the middle of the stack at 5000 K, held it at 3200 K for 4.5 ps, cooled it to 1400 K in 9 ps and then to 100 K, and relaxed it. r²SCAN at 500 eV (PAW, Γ point, dipole correction) then relaxed it for up to 12 steps, towards 0.12 eV/Å. Atoms tagged 0 stayed where the potentials put them, and those tagged 2 moved as one body. The undoped stacks' and crystalline oxides' values were calculated beforehand in the DFT code, with the same PAW files. A threshold shift is the vacuum step of a blank, which is the same stack with a layer of HfO₂, less this stack's.", "check_against_measurements": "This method missed its check: for six elements, differences between mean shifts were 0.32 V off, where 0.25 was allowed and predicting no change gives 0.44. That supports a large change's direction, and not its size. The other quantities are unchecked. Measured with Y alone, in other stacks: −0.14 V for 0.1 nm of its oxide, and −0.22 V for 0.7 nm (Zheng et al., IEEE Transactions on Electron Devices, 2022).", "limits": "There is no silicon channel, gate metal or fixed charge, and the layer was put at the interface by hand. The potentials have no explicit long-range electrostatics. PET-MAD's energies favour large dipoles more than r²SCAN's do, so it probably exaggerates differences between layers. The slab's free faces can set its gap. The melt's height is fixed by an assumed volume for each oxide, which the added thickness mostly repeats.", "note": "This is one small glass. Its step scatters from glass to glass by 0.6 to 1.2 V, depending on the layer, so only the mean of many is a prediction. A state's shares are as the DFT code divides it among the atoms, and another division would give other shares.", "zero_of_the_shifts": "The blank only adds HfO₂ to HfO₂, which should shift nothing, yet its vacuum step lies 0.26 ± 0.05 V from that of the stack with no layer, for an unknown cause. So the zero of these shifts is unsure by about that much, and those from the blank were mostly more negative than the measured ones. This layer's mean shift is negative from the blank and positive from the stack with no layer, so the calculation doesn't show which way it moves a threshold.", "threshold_shift_of_all_cells_V": {"mean": -0.207, "standard_error": 0.069, "cells": 126, "mean_from_the_stack_with_no_layer": 0.056}, "r2SCAN": {"vacuum_step_hafnia_less_silica_eV": -1.709, "slab_gap_eV": 3.746, "highest_filled_state_shares": {"O": 0.95, "Si": 0.03, "Hf": 0.0, "Ta": 0.01, "Y": 0.01}, "lowest_empty_state_shares": {"O": 0.36, "Si": 0.0, "Hf": 0.22, "Ta": 0.41, "Y": 0.0}, "threshold_shift_V": 0.032, "largest_force_left_eV_per_angstrom": 0.043, "dopants": {"Ta": {"effective_coordination_number": 4.73, "oxygen_bond_angstrom": 1.913, "share_of_its_oxygens_on_Si": 0.17, "share_of_its_oxygens_on_Hf": 0.69}, "Y": {"effective_coordination_number": 4.98, "oxygen_bond_angstrom": 2.237, "share_of_its_oxygens_on_Si": 0.18, "share_of_its_oxygens_on_Hf": 0.55}}, "Si_O_Si_bridges": 44, "oxygens_on_one_Si": 8, "O_O_bonds": 0}, "structure_from_the_learned_potentials": {"cell_angstrom": [10.5, 10.5, 30.0], "elements": "O O O O Si O O Si Si Si O O Si O O O O Si Si O O O O O Si Si O Si O O O O O Si Si Si O Si Si Si Si O O O O O O Si O O O O O O O O O O Si Si Si O O Si O O Si O O O Si O O O Hf O O Hf O O O Hf O O Hf O Hf Hf O O O O Hf Hf Hf O O O Hf Hf O O O O O O O Hf Hf Hf Hf O O Hf Hf O O O O Hf O O Hf Hf O Hf O Hf O O O Hf O O O O O O Hf O O O O O O Ta O O O Ta Ta Ta O O O O O O O Y Ta O Y O O O O O O Ta", "tags": "01001011111001110110111010011010100000000111001001101010000100000110111021211212122221222112111221122222221111111222111112112112121212122222121111111111111111111111111111", "positions_angstrom": [[6.782, 2.084, 7.591], [7.982, 8.776, 10.868], [2.41, 1.189, 8.388], [6.141, 0.869, 5.351], [8.072, 5.065, 11.225], [6.708, 7.78, 6.619], [5.512, 5.074, 12.927], [0.188, 1.437, 11.228], [0.002, 5.549, 9.875], [7.051, 9.023, 12.236], [3.35, 3.516, 9.757], [4.824, 8.987, 5.472], [7.979, 6.825, 7.037], [5.074, 2.522, 11.883], [4.031, 6.524, 16.087], [10.042, 7.072, 10.296], [10.348, 5.186, 8.273], [2.56, 0.277, 9.795], [8.494, 7.52, 9.965], [9.706, 1.882, 7.993], [1.399, 0.399, 10.915], [8.024, 5.711, 12.721], [9.486, 4.577, 10.695], [5.014, 4.557, 7.788], [5.316, 1.032, 11.209], [10.426, 5.354, 6.657], [1.465, 5.712, 6.205], [2.06, 3.744, 10.698], [2.344, 9.26, 9.266], [2.702, 5.34, 8.483], [1.43, 5.245, 10.58], [10.083, 3.88, 6.101], [0.821, 2.758, 10.511], [9.359, 0.531, 8.828], [7.016, 2.098, 5.978], [4.957, 0.007, 6.079], [5.346, 5.989, 5.529], [6.513, 0.741, 8.448], [1.21, 9.049, 8.111], [5.143, 7.518, 6.139], [9.977, 2.309, 6.447], [7.526, 6.257, 10.268], [8.016, 9.118, 13.559], [7.069, 3.82, 11.155], [9.336, 6.486, 6.162], [7.905, 10.429, 8.466], [3.919, 0.459, 10.638], [2.366, 6.455, 7.356], [0.948, 1.643, 6.112], [6.107, 10.373, 12.069], [6.205, 1.282, 9.902], [7.331, 5.355, 7.227], [8.827, 6.724, 16.892], [8.602, 1.874, 5.638], [4.961, 5.169, 10.46], [1.222, 7.476, 7.901], [6.362, 3.542, 5.578], [3.753, 7.246, 7.002], [2.174, 0.802, 6.792], [2.998, 7.095, 14.977], [5.979, 4.816, 6.508], [10.334, 9.829, 8.387], [5.356, 10.391, 7.677], [4.13, 4.898, 9.104], [1.809, 9.721, 6.764], [2.6, 3.553, 12.235], [5.541, 4.079, 11.61], [3.577, 0.885, 5.971], [9.405, 0.934, 10.364], [3.681, 8.417, 14.377], [6.579, 6.313, 13.242], [8.545, 7.534, 8.357], [7.58, 5.607, 22.822], [7.753, 0.936, 18.508], [2.329, 6.726, 23.119], [2.144, 6.892, 21.016], [2.258, 0.89, 16.625], [9.331, 1.475, 23.12], [8.978, 9.29, 20.187], [7.578, 8.133, 22.63], [0.682, 8.892, 18.21], [4.079, 4.142, 24.219], [4.07, 2.886, 22.636], [5.829, 8.099, 24.582], [2.328, 1.477, 23.12], [9.9, 1.123, 15.884], [5.831, 6.725, 23.114], [4.078, 9.392, 24.217], [2.332, 5.292, 24.649], [5.185, 5.931, 18.57], [6.24, 8.196, 17.135], [0.576, 8.133, 22.633], [7.635, 7.695, 20.506], [0.744, 2.445, 16.649], [4.197, 2.701, 20.39], [5.832, 5.291, 24.643], [0.577, 2.883, 22.638], [7.709, 6.126, 19.178], [2.097, 10.356, 18.456], [5.83, 1.475, 23.119], [9.33, 2.848, 24.591], [2.326, 8.099, 24.588], [5.829, 0.039, 24.646], [2.33, 0.041, 24.647], [4.078, 0.36, 22.827], [7.578, 2.883, 22.635], [2.139, 9.563, 20.362], [0.533, 8.068, 20.363], [7.738, 0.405, 20.359], [1.846, 5.003, 18.446], [4.357, 9.912, 20.643], [6.37, 9.405, 20.487], [6.153, 7.665, 12.411], [0.579, 9.388, 24.218], [7.58, 9.387, 24.216], [9.33, 0.038, 24.647], [2.375, 1.859, 21.006], [0.25, 4.115, 19.445], [5.843, 6.793, 21.048], [7.731, 8.25, 15.694], [9.417, 6.946, 21.089], [7.58, 0.358, 22.829], [9.254, 5.04, 18.188], [3.958, 6.334, 20.331], [9.328, 8.096, 24.585], [0.522, 2.426, 20.439], [9.403, 3.219, 17.095], [7.581, 4.141, 24.215], [5.684, 1.278, 20.993], [9.328, 5.29, 24.645], [0.539, 5.406, 16.884], [0.58, 4.14, 24.222], [0.788, 1.412, 18.707], [5.828, 2.85, 24.587], [3.902, 0.714, 19.179], [0.58, 0.356, 22.828], [0.581, 5.605, 22.829], [2.328, 2.85, 24.592], [9.331, 6.724, 23.116], [4.071, 8.135, 22.633], [9.355, 1.505, 20.996], [4.078, 5.609, 22.828], [7.972, 3.671, 19.085], [0.123, 6.635, 18.89], [1.586, 10.293, 14.193], [4.551, 7.596, 17.591], [5.592, 4.194, 20.921], [1.645, 7.59, 15.736], [3.411, 9.168, 17.119], [0.175, 7.449, 16.942], [3.043, 10.04, 15.25], [8.093, 1.469, 16.749], [10.199, 1.456, 12.726], [2.849, 6.672, 18.477], [7.648, 10.323, 15.959], [1.14, 3.262, 14.856], [5.208, 3.164, 18.612], [9.767, 8.63, 15.706], [4.39, 0.708, 15.018], [4.449, 2.297, 16.599], [6.379, 4.561, 19.312], [6.649, 2.448, 16.246], [9.92, 10.376, 14.121], [4.008, 3.544, 14.919], [2.541, 5.943, 13.949], [3.091, 4.445, 20.052], [6.786, 6.767, 14.761], [4.351, 8.286, 19.481], [2.457, 3.437, 17.413], [2.559, 4.064, 14.011]]}, "structure_after_r2SCAN": {"cell_angstrom": [10.5, 10.5, 30.0], "elements": "O O O O Si O O Si Si Si O O Si O O O O Si Si O O O O O Si Si O Si O O O O O Si Si Si O Si Si Si Si O O O O O O Si O O O O O O O O O O Si Si Si O O Si O O Si O O O Si O O O Hf O O Hf O O O Hf O O Hf O Hf Hf O O O O Hf Hf Hf O O O Hf Hf O O O O O O O Hf Hf Hf Hf O O Hf Hf O O O O Hf O O Hf Hf O Hf O Hf O O O Hf O O O O O O Hf O O O O O O Ta O O O Ta Ta Ta O O O O O O O Y Ta O Y O O O O O O Ta", "tags": "01001011111001110110111010011010100000000111001001101010000100000110111021211212122221222112111221122222221111111222111112112112121212122222121111111111111111111111111111", "positions_angstrom": [[6.782, 2.084, 7.591], [7.959, 8.8, 10.885], [2.41, 1.189, 8.388], [6.141, 0.869, 5.351], [8.058, 5.119, 11.267], [6.708, 7.78, 6.619], [5.475, 5.124, 12.943], [0.172, 1.479, 11.235], [-0.016, 5.579, 9.87], [6.987, 9.061, 12.22], [3.34, 3.535, 9.785], [4.824, 8.987, 5.472], [7.979, 6.825, 7.037], [5.054, 2.56, 11.883], [3.817, 6.809, 16.148], [10.028, 7.106, 10.293], [10.348, 5.186, 8.273], [2.532, 0.294, 9.804], [8.48, 7.55, 9.968], [9.706, 1.882, 7.993], [1.376, 0.432, 10.928], [7.982, 5.795, 12.756], [9.476, 4.633, 10.736], [5.014, 4.557, 7.788], [5.282, 1.075, 11.195], [10.426, 5.354, 6.657], [1.465, 5.712, 6.205], [2.062, 3.808, 10.734], [2.323, 9.273, 9.283], [2.702, 5.34, 8.483], [1.419, 5.298, 10.566], [10.083, 3.88, 6.101], [0.836, 2.806, 10.565], [9.359, 0.531, 8.828], [7.016, 2.098, 5.978], [4.957, 0.007, 6.079], [5.346, 5.989, 5.529], [6.513, 0.741, 8.448], [1.21, 9.049, 8.111], [5.143, 7.518, 6.139], [9.977, 2.309, 6.447], [7.515, 6.288, 10.281], [7.876, 9.207, 13.59], [7.064, 3.866, 11.222], [9.336, 6.486, 6.162], [7.905, 10.429, 8.466], [3.884, 0.498, 10.645], [2.366, 6.455, 7.356], [0.948, 1.643, 6.112], [6.056, 10.406, 12.05], [6.178, 1.3, 9.891], [7.331, 5.355, 7.227], [8.582, 6.986, 16.978], [8.602, 1.874, 5.638], [4.956, 5.195, 10.46], [1.222, 7.476, 7.901], [6.362, 3.542, 5.578], [3.753, 7.246, 7.002], [2.174, 0.802, 6.792], [2.779, 7.369, 15.037], [5.979, 4.816, 6.508], [10.334, 9.829, 8.387], [5.356, 10.391, 7.677], [4.13, 4.898, 9.104], [1.809, 9.721, 6.764], [2.6, 3.73, 12.284], [5.523, 4.12, 11.631], [3.577, 0.885, 5.971], [9.408, 0.957, 10.357], [3.457, 8.701, 14.447], [6.52, 6.378, 13.256], [8.545, 7.534, 8.357], [7.302, 5.932, 22.899], [7.53, 1.17, 18.544], [2.05, 7.051, 23.195], [1.878, 7.203, 21.084], [2.025, 1.18, 16.692], [9.052, 1.8, 23.196], [8.695, 9.585, 20.243], [7.3, 8.458, 22.706], [0.44, 9.163, 18.274], [3.8, 4.468, 24.295], [3.792, 3.211, 22.712], [5.551, 8.424, 24.658], [2.05, 1.802, 23.197], [9.691, 1.408, 15.914], [5.553, 7.05, 23.19], [3.8, 9.717, 24.293], [2.053, 5.617, 24.725], [4.942, 6.255, 18.658], [5.994, 8.447, 17.126], [0.298, 8.458, 22.709], [7.363, 7.993, 20.58], [0.513, 2.748, 16.673], [3.923, 2.994, 20.45], [5.554, 5.616, 24.719], [0.299, 3.208, 22.714], [7.462, 6.397, 19.278], [1.837, 10.649, 18.52], [5.552, 1.8, 23.195], [9.052, 3.172, 24.667], [2.048, 8.424, 24.665], [5.551, 0.364, 24.722], [2.052, 0.366, 24.723], [3.8, 0.685, 22.903], [7.3, 3.208, 22.711], [1.864, 9.864, 20.431], [0.266, 8.359, 20.424], [7.47, 0.703, 20.413], [1.595, 5.282, 18.545], [4.086, 10.205, 20.729], [6.099, 9.708, 20.566], [6.092, 7.704, 12.386], [0.301, 9.713, 24.294], [7.302, 9.712, 24.292], [9.052, 0.363, 24.723], [2.1, 2.17, 21.079], [-0.021, 4.392, 19.532], [5.569, 7.099, 21.131], [7.524, 8.426, 15.714], [9.146, 7.262, 21.167], [7.302, 0.683, 22.905], [8.996, 5.303, 18.268], [3.695, 6.647, 20.406], [9.05, 8.421, 24.661], [0.242, 2.696, 20.499], [9.172, 3.487, 17.146], [7.303, 4.466, 24.292], [5.403, 1.583, 21.069], [9.05, 5.615, 24.721], [0.286, 5.677, 16.973], [0.302, 4.465, 24.298], [0.528, 1.692, 18.774], [5.55, 3.176, 24.663], [3.629, 1.005, 19.264], [0.302, 0.682, 22.904], [0.303, 5.93, 22.905], [2.05, 3.175, 24.668], [9.053, 7.049, 23.192], [3.792, 8.46, 22.709], [9.071, 1.801, 21.068], [3.8, 5.934, 22.904], [7.691, 3.935, 19.113], [-0.129, 6.905, 18.974], [1.324, 10.504, 14.315], [4.307, 7.89, 17.649], [5.35, 4.471, 20.991], [1.435, 7.834, 15.828], [3.185, 9.468, 17.177], [-0.05, 7.706, 17.013], [2.822, 10.331, 15.312], [7.881, 1.697, 16.782], [10.135, 1.55, 12.716], [2.601, 6.955, 18.532], [7.483, 10.545, 15.958], [0.993, 3.546, 14.893], [4.916, 3.469, 18.667], [9.552, 8.843, 15.749], [4.123, 1.048, 15.03], [4.21, 2.593, 16.648], [6.107, 4.846, 19.375], [6.42, 2.655, 16.305], [9.669, 10.595, 14.184], [3.84, 3.926, 15.022], [2.34, 6.22, 13.992], [2.841, 4.754, 20.14], [6.668, 6.886, 14.772], [4.083, 8.594, 19.546], [2.199, 3.72, 17.513], [2.416, 4.338, 14.033]]}, "run_times": ["melt and quench of 2 cells with the learned potential PET-MAD, 64 runs (170 atoms): 2,291 to 6,774 s each on 4 vCPUs (AMD EPYC, Intel Xeon).", "r²SCAN relaxation, 128 runs (170 atoms): 118 to 1,296 s each on 16 vCPUs (AMD EPYC, Intel Xeon).", "HSE06 single point, 4 runs (170 atoms): 442 to 1,157 s each on 16 vCPUs (AMD EPYC)."]}